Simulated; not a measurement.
{"formula": "YbMgGa4", "space_group": "P-6m2", "property": "electron–phonon coupling and superconductivity", "method": {"name": "Harmonic phonons and their coupling to the electrons by linear response in r²SCAN, without spin–orbit coupling, and then the isotropic Eliashberg equations, with an assumed μ* of 0.13, the conventional value (arXiv:cond-mat/9604124), which we take at the phonons' root mean square energy", "program": "dft", "known_error": "In our tests on 39 superconductors it gave 0.3 to 5.5 times the measured transition temperature, and typically 1.3 times, on 20 its λ was typically 1.5 times the value inferred from experiment, and a few metals that hardly superconduct, or don't, got transitions of up to 12 K, but no crystal in those tests has f electrons among its bands."}, "notes": ["The mesh of phonons stands for a supercell 17 Å wide. The electrons' smearing of 0.4 eV, with which the phonons were calculated, can hide a weak charge-density wave. For the sums over the Fermi surface, the phonons and their coupling were interpolated onto a much denser mesh.", "r²SCAN treats the f electrons of Yb as ordinary band electrons, which is wrong where they are nearly localised. Their repulsion, which is left out, makes them heavier, and can break pairs or bind them without phonons, so the real heat capacity and transition may be quite different. Spin–orbit coupling is left out, which may matter with Yb.", "A transition temperature of zero means that none was found down to 0.1 K.", "The remaining notes are on the crystal's structure and ground state.", "r²SCAN binds trivalent Yb too weakly, by about 0.6 eV for each Yb atom beyond its usual error, and divalent YbCl₂ by 0.4, in our tests against measurement. It also puts Yb's filled 4f levels too high, which narrows the gap of a compound of divalent Yb or closes it."], "values": {"electron_phonon_coupling_lambda": 0.17, "lambda_by_the_element_that_moves": {"Yb": 0.04, "Mg": 0.02, "Ga": 0.11}, "three_lowest_branches_share_of_lambda_percent": 28, "most_strongly_coupled_share_of_the_zone_that_gives_half_of_lambda_percent": 28, "superconducting_temperature_K": 0.0, "superconducting_temperature_at_other_mu_star_K": {"0.10": 0, "0.16": 0}, "superconducting_temperature_anisotropic_K": 0.0, "sommerfeld_coefficient_with_phonon_enhancement_mJ_per_K2_per_mol_of_formula_units": 4.0, "states_of_both_spins_at_fermi_level_per_eV_per_atom": 0.24, "plasma_energy_eV": 3.0, "root_mean_square_fermi_speed_1e6_m_per_s": 0.52, "coupling_weighted_logarithmic_mean_phonon_energy_meV": 13, "coupling_weighted_root_mean_square_phonon_energy_meV": 17, "lambda_times_mean_square_phonon_energy_meV2": 50, "phonon_energy_below_which_half_of_lambda_lies_meV": 14, "highest_phonon_energy_meV": 29}, "structure": {"cell": {"a": 4.352, "c": 6.931}, "sites": [["Yb", "1a", 0, 0, 0], ["Mg", "1b", 0, 0, 0.5], ["Ga", "2h", "1/3", "2/3", 0.2118], ["Ga", "2i", "2/3", "1/3", 0.3027]], "relaxed_in": "r²SCAN", "starting_structure": "a calculated one from the Open Quantum Materials Database"}, "ground_state": {"method": "r²SCAN", "program": "dft", "energy_above_hull_meV_per_atom": 0, "magnetic_order": "none"}, "notes_on_the_results": {"notes": ["With an eighth of the points on the mesh for the Fermi surface, λ comes out 9% lower. That is usually mostly the coarser mesh's own error, and no error bar. The density of states on the mesh for the Fermi surface is 3% below the converged one, so λ is probably about as much too low. The figure that is given for the states at the Fermi level is the converged one, and not the mesh's. There were 2 runs, in which the phonons' mesh, the k-points and the Fermi surface's mesh stood for supercells of the following widths. At 13, 39 and 104 Å, the interpolated phonons lacked their usual correction, and λ was 0.17. The run at 17, 35 and 104 Å gave this result. At q = (0.5, 0, 0.5) in the reciprocal axes of the cell that is given, where a distortion would double the primitive cell, the phonons are merely interpolated, so an instability there could be missed. The usual correction of the interpolated phonons, from a finer mesh of k-points, couldn't be had, so they are interpolated plainly, which can put λ a fifth or more off."]}, "run_times": {"this_property": ["r²SCAN single point, 2 runs (6 atoms): 8 s (108 k-points) and 21 s (1,008 k-points) on 4 vCPUs (Intel Xeon).", "r²SCAN relaxation (6 atoms, 486 k-points, 3 steps): 18 s on 4 vCPUs (Intel Xeon).", "r²SCAN DFPT electron–phonon coupling with its ground state, Boltzmann resistivity and Eliashberg equations, 2 runs (6 atoms): 53 min (486 k-points, 18-point q-mesh, 9,216-point fine k- and q-mesh) and 2.1 h (384 k-points, 48-point q-mesh, 10,368-point fine k- and q-mesh) on 60 vCPUs (Intel Xeon).", "Together these used 176 vCPU-hours."]}}